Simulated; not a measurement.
{"formula": "RbTi2(PO4)3", "space_group": "R-3c", "property": "the elastic constants, and the bulk, shear and Young's moduli", "method": {"name": "small strains, starting from the crystal as relaxed in rev-vdW-DF2", "program": "VASP 6.6.1", "run_in": "rev-vdW-DF2", "as_run": ["VASP strained the relaxed crystal, in rev-vdW-DF2."], "by_quantity": ["bulk modulus: rev-vdW-DF2, Hill's mean"], "in_general": "The cell is strained slightly along each independent direction, its atoms are relaxed, and the elastic constants are read from the stresses, in the ground state's own method and magnetic order. The moduli are Hill's means for a dense polycrystal at 0 K. They say how a perfect crystal gives at first, and nothing of when it yields or breaks. Our DFT code, VASP or ABINIT gives the forces and stresses, and our own scripts fit the constants to them. Outside our DFT code they also relax the atoms, and they correct VASP's stress for its cutoff."}, "notes": ["VASP strained the relaxed crystal, in rev-vdW-DF2."], "values": {"bulk_modulus_in_GPa": 117, "shear_modulus_in_GPa": 58, "Young's_modulus_in_GPa": 149}, "structure": {"cell": {"a": 8.357, "c": 23.774}, "sites": [["Rb", "6b", 0, 0, 0], ["Ti", "12c", 0, 0, 0.151], ["P", "18e", 0.2786, 0, 0.25], ["O", "36f", 0.0319, 0.201, 0.8978], ["O", "36f", 0.0677, 0.2128, 0.1994]], "relaxed_in": "rev-vdW-DF2", "starting_structure": "a measured one from the Crystallography Open Database"}, "notes_on_the_results": {"notes": ["Elastic constants in GPa (atoms relaxed under strains of about 1%, x along a and y in the plane of a and b): C₁₁ = 163, C₁₂ = 66.0, C₁₃ = 102, C₃₃ = 224, C₄₄ = 80.7, C₁₄ = −11.5.", "A polycrystal, by Hill's mean: bulk modulus 117 GPa, shear modulus 57.6 GPa, Young's modulus 149 GPa, Poisson's ratio 0.29."]}, "run_times": {"this_calculation": ["The learned potential PET-OMat, finite-difference Hessian to precondition DFT's relaxation, 5 runs (36 atoms): 11 to 14 s each on 4 vCPUs (AMD EPYC), summing to 64 s.", "VASP, rev-vdW-DF2 relaxation in a fixed cell for the elastic constants, 5 runs (36 atoms, 50 k-points): from 7.0 min (2 steps) to 19 min (3 steps) on 32 vCPUs, summing to 69 min.", "Together these used 37 vCPU-hours."]}}